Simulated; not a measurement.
{"formula": "Er3GaS6", "space_group": "Cmc2_1", "property": "phonon spectrum", "method": {"name": "harmonic phonons by finite displacements in r²SCAN", "program": "Our DFT code for the forces and phonopy 4.13 for the interpolation, with our own scripts for the force constants and sums", "known_error": "In our tests of r²SCAN on insulators without moments, the highest optical frequency at Γ, without any longitudinal shift, was typically 1.3% from the measured one (91 crystals) and the entropy at 298 K 1.2% (62), with nine in ten within about 6 and 4%, but one soft polar mode was 30% too low."}, "notes": ["The force constants are from frozen waves at 6 distinct wavevectors, on a superlattice that is at least 12 Å across.", "The LO–TO splitting is from Born charges and ε∞ found by perturbation theory in our DFT code with r²SCAN.", "The optical frequencies at Γ are without the shift of the longitudinal modes.", "The sums over the modes are given whether or not the crystal survives to each temperature, and leave out anharmonicity and thermal expansion.", "The sums also lack the part of the 4f electrons that are held in the core.", "An instability between the calculated wavevectors could be missed, as could a weak one to a uniform strain.", "The Debye temperature is that of a Debye spectrum with the same mean frequency, and can lie far from the usual one, which rests on the sound waves.", "The dispersion's lines are in the reciprocal axes of the conventional cell, and run from Γ up to the wave that doubles the primitive cell. A point with * is interpolated, which is least sure for the lowest branches, and can make a real mode imaginary. At ζ = 0 the longitudinal modes have their shift for that direction.", "Wavevectors q are in the reciprocal axes of the conventional cell. After ≡ comes the shortest equivalent one.", "Our tests of these vibrations against measurement had no crystal with a partly filled 4f shell in the core.", "The remaining notes are on the crystal's structure and ground state.", "Er is calculated as trivalent, with its 4f electrons held in the core, so their moment and levels are left out. Its PAW file is pslibrary's, regenerated with an added f projector that was set by agreement with VASP.", "The gap in r²SCAN is usually too narrow, but the 4f levels that are left out, above all Pr's and Tb's, can really lie inside a wide gap, and make the real one narrower still."], "values": {"has_imaginary_modes": false, "highest_frequency_cm-1": 387, "optical_frequencies_at_gamma_cm-1": [69, 70, 70, 73, 74, 78, 84, 88, 91, 91, 97, 105, 109, 111, 115, 115, 126, 134, 144, 150, 163, 173, 177, 178, 198, 202, 204, 210, 216, 221, 222, 225, 228, 230, 230, 233, 235, 235, 245, 250, 254, 256, 256, 261, 286, 293, 325, 327, 334, 334, 337, 338, 346, 350, 351, 373, 378], "highest_longitudinal_frequency_at_gamma_cm-1": 387, "frequencies_at_zone_boundary_cm-1": {"q = (1/2, 1/2, 0)": [43, 45, 48, 53, 73, 76, 79, 80, 81, 82, 86, 89, 90, 92, 96, 108, 114, 116, 120, 131, 133, 144, 145, 150, 174, 185, 191, 197, 197, 212, 212, 213, 215, 221, 222, 224, 229, 231, 237, 241, 246, 247, 248, 254, 265, 266, 280, 285, 297, 329, 330, 332, 333, 338, 340, 351, 353, 360, 376, 378], "q = (1, 0, 0) ≡ (0, 1, 0)": [46, 52, 53, 62, 63, 63, 68, 70, 86, 87, 88, 92, 99, 101, 104, 110, 113, 116, 123, 129, 132, 134, 139, 143, 175, 175, 180, 183, 189, 206, 208, 212, 216, 222, 228, 234, 235, 237, 239, 240, 243, 251, 252, 253, 258, 265, 282, 285, 300, 329, 333, 334, 336, 337, 345, 346, 352, 354, 372, 382], "q = (0, 0, 1/2)": [50, 50, 50, 50, 66, 66, 76, 76, 78, 78, 88, 88, 93, 93, 114, 114, 124, 124, 124, 124, 131, 131, 150, 150, 182, 182, 197, 197, 204, 204, 208, 208, 212, 212, 227, 227, 228, 228, 240, 240, 249, 249, 264, 264, 265, 265, 278, 278, 309, 309, 328, 328, 333, 333, 346, 346, 356, 356, 377, 377], "q = (1/2, 1/2, 1/2)": [56, 56, 68, 68, 70, 70, 75, 75, 79, 79, 84, 84, 99, 99, 109, 109, 121, 121, 124, 124, 131, 131, 146, 146, 189, 189, 198, 198, 206, 206, 210, 210, 217, 217, 225, 225, 230, 230, 236, 236, 248, 248, 256, 256, 268, 268, 281, 281, 307, 307, 328, 328, 337, 337, 346, 346, 357, 357, 371, 371], "q = (1, 0, 1/2)": [63, 63, 66, 66, 71, 71, 74, 74, 79, 79, 87, 87, 100, 100, 105, 105, 122, 122, 123, 123, 130, 130, 143, 143, 179, 179, 188, 188, 201, 201, 210, 210, 223, 223, 232, 232, 235, 235, 246, 246, 247, 247, 253, 253, 265, 265, 279, 279, 311, 311, 325, 325, 340, 340, 346, 346, 356, 356, 370, 370]}, "dispersion_cm-1": {"(ζ, 0, 0)": {"ζ = 0": [0, 0, 0, 69, 70, 70, 73, 74, 78, 84, 88, 91, 91, 97, 105, 111, 112, 115, 115, 126, 134, 145, 150, 163, 173, 177, 186, 198, 202, 206, 210, 216, 221, 225, 228, 230, 230, 233, 235, 235, 245, 247, 250, 254, 256, 261, 283, 286, 299, 325, 327, 334, 334, 337, 338, 350, 351, 372, 373, 378], "ζ = 1/2*": [34, 34, 56, 65, 70, 73, 75, 76, 82, 83, 83, 91, 91, 98, 100, 105, 115, 120, 121, 124, 126, 142, 151, 151, 173, 184, 186, 197, 202, 204, 212, 216, 217, 221, 224, 224, 226, 234, 236, 242, 246, 246, 249, 254, 260, 267, 283, 283, 299, 329, 329, 332, 333, 340, 340, 350, 351, 363, 375, 379], "ζ = 1": [46, 52, 53, 62, 63, 63, 68, 70, 86, 87, 88, 92, 99, 101, 104, 110, 113, 116, 123, 129, 132, 134, 139, 143, 175, 175, 180, 183, 189, 206, 208, 212, 216, 222, 228, 234, 235, 237, 239, 240, 243, 251, 252, 253, 258, 265, 282, 285, 300, 329, 333, 334, 336, 337, 345, 346, 352, 354, 372, 382]}, "(0, ζ, 0)": {"ζ = 0": [0, 0, 0, 69, 70, 70, 73, 74, 78, 84, 88, 91, 91, 97, 105, 109, 113, 115, 115, 129, 134, 144, 150, 164, 173, 177, 178, 198, 202, 204, 216, 221, 222, 225, 228, 229, 230, 231, 233, 235, 245, 249, 254, 256, 256, 261, 277, 290, 293, 325, 334, 334, 337, 338, 343, 346, 350, 355, 373, 380], "ζ = 1/2*": [26, 27, 56, 63, 67, 68, 72, 72, 80, 81, 87, 88, 94, 102, 106, 108, 112, 117, 123, 124, 139, 139, 143, 153, 174, 175, 181, 192, 200, 202, 206, 216, 217, 224, 227, 230, 230, 234, 239, 241, 244, 247, 250, 257, 260, 263, 278, 287, 296, 327, 333, 334, 336, 337, 344, 346, 352, 354, 372, 381], "ζ = 1": [46, 52, 53, 62, 63, 63, 68, 70, 86, 87, 88, 92, 99, 101, 104, 110, 113, 116, 123, 129, 132, 134, 139, 143, 175, 175, 180, 183, 189, 206, 208, 212, 216, 222, 228, 234, 235, 237, 239, 240, 243, 251, 252, 253, 258, 265, 282, 285, 300, 329, 333, 334, 336, 337, 345, 346, 352, 354, 372, 382]}, "(0, 0, ζ)": {"ζ = 0": [0, 0, 0, 69, 70, 70, 73, 74, 78, 84, 88, 91, 91, 97, 105, 109, 111, 115, 120, 126, 135, 144, 150, 163, 174, 177, 178, 200, 202, 204, 210, 216, 222, 224, 225, 228, 230, 230, 235, 235, 243, 250, 253, 254, 256, 261, 284, 286, 293, 327, 328, 334, 334, 337, 346, 350, 351, 354, 378, 387], "ζ = 1/4*": [27, 28, 61, 65, 66, 69, 74, 75, 79, 79, 83, 86, 92, 95, 100, 112, 113, 120, 125, 133, 133, 137, 153, 155, 179, 181, 183, 203, 203, 205, 207, 212, 220, 221, 223, 224, 227, 234, 236, 238, 245, 251, 257, 258, 260, 262, 281, 282, 294, 327, 328, 330, 333, 337, 346, 348, 351, 356, 377, 383], "ζ = 1/2": [50, 50, 50, 50, 66, 66, 76, 76, 78, 78, 88, 88, 93, 93, 114, 114, 124, 124, 124, 124, 131, 131, 150, 150, 182, 182, 197, 197, 204, 204, 208, 208, 212, 212, 227, 227, 228, 228, 240, 240, 249, 249, 264, 264, 265, 265, 278, 278, 309, 309, 328, 328, 333, 333, 346, 346, 356, 356, 377, 377]}}, "density_of_states": {"bin_width_cm-1": 20, "percent_of_modes": [0, 1, 3, 10, 8, 7, 6, 4, 1, 6, 8, 10, 8, 4, 3, 1, 7, 7, 3, 0]}, "mean_frequency_cm-1": 198, "mean_frequency_by_element_cm-1": {"Er": 104, "Ga": 185, "S": 248}, "debye_temperature_of_the_mean_frequency_K": 380, "widest_gap_cm-1": 9, "branch_groups": [{"branches": 24, "range_cm-1": [0, 164], "kinetic_energy_percent": {"Er": 68, "S": 16, "Ga": 16}}, {"branches": 22, "range_cm-1": [173, 270], "kinetic_energy_percent": {"S": 91}}, {"branches": 14, "range_cm-1": [277, 387], "kinetic_energy_percent": {"S": 87, "Ga": 11}}], "zero_point_energy_meV_per_atom": 36.9, "vibrational_free_energy_meV_per_atom": {"50 K": 36, "100 K": 33, "200 K": 16, "298 K": -12, "600 K": -137, "1000 K": -362}, "vibrational_entropy_J_per_K_mol_atoms": {"50 K": 3.3, "100 K": 10.1, "200 K": 22.3, "298 K": 31.0, "600 K": 47.6, "1000 K": 60.1}, "isochoric_heat_capacity_J_per_K_mol_atoms": {"50 K": 6.3, "100 K": 13.7, "200 K": 20.6, "298 K": 22.8, "600 K": 24.4, "1000 K": 24.7}, "isochoric_specific_heat_at_298_K_J_per_g_K": 0.298, "mean_on_site_force_constant_N_per_m": {"Er": 134, "Ga": 184, "S": 127}, "rms_displacement_along_one_axis_at_298_K_Å": {"Er": 0.086, "Ga": 0.089, "S": 0.089}, "rms_displacement_along_one_axis_at_0_K_Å": {"Er": 0.034, "Ga": 0.042, "S": 0.05}, "rms_displacement_by_axis_at_298_K_Å": {"Er": {"a": 0.083, "b": 0.089, "c": 0.084}, "Ga": {"a": 0.097, "b": 0.089, "c": 0.081}, "S": {"a": 0.088, "b": 0.09, "c": 0.088}}}, "structure": {"cell": {"a": 10.581, "b": 13.147, "c": 6.39}, "sites": [["Er", "4a", 0, 0.0975, 0], ["Er", "8b", 0.1849, 0.4006, 0.09], ["Ga", "4a", 0, 0.2987, 0.6259], ["S", "4a", 0, 0.2826, 0.2739], ["S", "4a", 0, 0.4596, 0.7726], ["S", "8b", 0.1659, 0.232, 0.8067], ["S", "8b", 0.1628, 0.0311, 0.2936]], "relaxed_in": "r²SCAN", "starting_structure": "a measured one from the Crystallography Open Database"}, "ground_state": {"method": "r²SCAN", "program": "our DFT code", "energy_above_hull_meV_per_atom": 0, "magnetic_order_without_4f_moments": "none"}, "notes_on_the_results": {"notes": ["The zone's boundary is listed only where a wave doubles the cell. The softest mode there has 79% of its kinetic energy on Er and 19% on S, and moves the atoms mostly along c. Er moves furthest."]}, "run_times": {"this_property": ["Our DFT code, r²SCAN single point (20 atoms, 64 k-points): 54 s on 4 vCPUs (AMD EPYC).", "Our DFT code, r²SCAN single point, 145 runs: from 17 s (20 atoms, 64 k-points) to 65 s (40 atoms, 32 k-points) on 16 vCPUs (AMD EPYC), summing to 1.7 h.", "Our DFT code, r²SCAN DFPT permittivity and Born charges with their ground state (20 atoms, 48 k-points, 288-point k-mesh for the field's response in a reduced basis): 4.2 min on 16 vCPUs (AMD EPYC).", "phonopy, phonon spectrum and thermal properties from given force constants (20 atoms): 3 s on 4 vCPUs (AMD EPYC).", "phonopy, phonon density of states from given force constants (20 atoms): 2 s on 4 vCPUs (AMD EPYC).", "phonopy, phonon dispersion from given force constants (20 atoms): 2 s on 4 vCPUs (AMD EPYC).", "Together these used 28 vCPU-hours."]}}